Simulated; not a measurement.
{"formula": "Cu2Mo3Se4", "space_group": "P-1", "property": "orbital make-up of the electronic states", "method": {"name": "r²SCAN, with Löwdin's projections of the states", "program": "our DFT code", "known_error": "In our tests on 61 crystals, our DFT code and VASP agreed within 0.05 eV on a centre and 1 point on a share nine times in ten, but another choice of orbitals often changes a share by 10 to 60% of itself, and typically moves a centre by 0.1 eV, or by 0.3 for an early metal's d and 0.7 for a metal's p."}, "notes": ["Our DFT code projects the states on free atoms' orbitals, made orthogonal by Löwdin's method, and our own script averages over energy, so counts and shares are approximate.", "A shell's centre is the mean energy of the middle 80% of its filled states, over all its element's atoms, and its marks are the means around their 10% and 90% points. Its count includes its share of the bonds, so a formally empty shell has one too.", "Energies are from the Fermi level, and states are counted down to −12 eV, or −17 for Mo 4d and Se 4p. A shell may have gaps between its marks, so its centre is a mean and needn't be a level. Weight in a distant band can pull a mark far out, and the centre too.", "Densities of states are of both spins, and are converged to about 5%, except beside narrow peaks and in dips. Those at the Fermi level are averaged over about 0.1 eV, so beside a steep edge they take in its tail.", "The rest of the states lies in shells that aren't named, such as most elements' outer s, or in no orbital, as between the atoms. Most metals' empty p shells aren't projected on, so their neighbours' counts and shares take in part of that weight.", "These states are calculated without spin–orbit coupling, which would split Se 4p."], "caution": "The crystal's structure or ground state is in some doubt; see the notes after the results.", "structure": {"cell": {"a": 6.889, "b": 6.913, "c": 7.975, "alpha": 74.23, "beta": 75.21, "gamma": 85.88}, "sites": [["Cu", "2i", 0.1336, 0.2322, 0.4192], ["Cu", "2i", 0.2315, 0.8656, 0.4823], ["Mo", "2i", -0.0002, 0.0007, 0.7652], ["Mo", "2i", 0.0761, 0.7251, 0.0441], ["Mo", "2i", 0.2732, 0.0747, 0.9202], ["Se", "2i", 0.1904, 0.3491, 0.6546], ["Se", "2i", 0.2045, 0.338, 0.1024], ["Se", "2i", 0.34, 0.7939, 0.1997], ["Se", "2i", 0.3465, 0.8058, 0.7453]], "relaxed_in": "r²SCAN", "starting_structure": "a measured one from the Crystallography Open Database"}, "values": {"filled_shells": {"Cu 3d": {"electrons_per_atom": 9.7, "centre_eV": -2.24, "lower_mark_eV": -3.6, "upper_mark_eV": -1.1}, "Mo 4d": {"electrons_per_atom": 5.2, "centre_eV": -2.33, "lower_mark_eV": -5.8, "upper_mark_eV": -0.5}, "Se 4p": {"electrons_per_atom": 4.5, "centre_eV": -3.46, "lower_mark_eV": -5.4, "upper_mark_eV": -1.0}}, "states_at_the_fermi_level_per_eV_per_atom": 0.41, "mean_states_per_eV_per_atom_in_ranges_from_the_fermi_level": {"−1.5 to 0 eV": 1.0, "−0.3 to 0 eV": 0.46, "0 to 0.3 eV": 0.2, "0 to 1.5 eV": 0.076}, "shares_at_the_fermi_level_percent": {"Mo 4d": 60, "Se 4p": 30, "Cu 3d": 4, "the rest": 6}, "states_at_the_fermi_level_per_eV_per_atom_of_its_element": {"Cu 3d": 0.075, "Mo 4d": 0.73, "Se 4p": 0.27}}, "ground_state": {"method": "r²SCAN", "program": "our DFT code", "energy_above_hull_meV_per_atom": 36, "magnetic_order": "none"}, "notes_on_the_results": {"notes": ["Within 1.5 eV of the Fermi level the density of states, per eV and atom and averaged over about 0.1 eV, is highest (1.63) at the lower end of that range. Unaveraged, it is under 0.002, as in a gap or a very light band, from about +0.69 to +1.44 eV.", "The remaining notes are on the crystal's structure and ground state.", "The crystal's relaxation moved far from the starting structure.", "Its volume ends 7% larger than in the measured structure from which it began, which is beyond the usual error."]}, "run_times": {"this_property": ["Our DFT code, r²SCAN single point with density of states (18 atoms, 180 k-points, 900-point k-mesh for the density of states): 1.9 min on 16 vCPUs (AMD EPYC)."]}}